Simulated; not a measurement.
{"formula": "HfPdSn", "space_group": "F-43m", "property": "infrared spectrum", "method": {"name": "r²SCAN, from the harmonic vibrations at Γ and the Born charges", "program": "dft", "known_error": "In our tests of r²SCAN on 200 measured infrared and Raman lines of 41 crystals, half of the frequencies were within 1.6% and nine in ten within 7%, soft ones worst, but no intensity was compared with a measurement."}, "notes": ["By symmetry, the optical modes are 2T2, seen in both Raman and infrared spectra.", "The lines are at their harmonic, transverse frequencies. Stability away from Γ wasn't calculated. Intensities are areas, averaged over directions and for a mole of the formula as it's written. A relative one has the largest as 100. Only the main shares of the kinetic energy are given.", "The values leave out spin–orbit coupling.", "The remaining notes are on the crystal's structure and ground state.", "In an intermetallic compound, boride, carbide or silicide of a transition metal, the gap in r²SCAN can be too wide as well as too narrow."], "structure": {"cell": {"a": 6.323}, "sites": [["Hf", "4a", 0, 0, 0], ["Pd", "4c", 0.25, 0.25, 0.25], ["Sn", "4b", 0.5, 0.5, 0.5]], "relaxed_in": "r²SCAN", "starting_structure": "a measured one from the Crystallography Open Database"}, "values": {"infrared_active_lines": 2, "strongest_line_cm-1": 189, "its_intensity_km_per_mol": 388, "total_intensity_km_per_mol": 489, "highest_polar_longitudinal_frequency_cm-1": 206, "lines": [{"frequency_cm-1": 151, "symmetry": "T2", "relative_intensity": 26, "raman_active": true, "kinetic_energy": "Hf 51%, Sn 43%"}, {"frequency_cm-1": 189, "symmetry": "T2", "relative_intensity": 100, "raman_active": true, "kinetic_energy": "Pd 68%, Sn 27%"}]}, "ground_state": {"method": "r²SCAN", "program": "dft", "energy_above_hull_meV_per_atom": 0, "magnetic_order": "none"}, "notes_on_the_results": {"notes": ["The Born charges, as means over directions and each element's atoms, are 2.80 for Hf, −3.55 for Pd and 0.75 for Sn. A flat surface's strongest phonon polariton, at which the permittivity is −1, lies at 205 cm⁻¹."]}, "run_times": {"this_property": ["r²SCAN DFPT Γ-point phonons, permittivity and Born charges with their ground state (3 atoms, 6×6×6 k-mesh, 6×6×6 k-mesh for the field's response in a reduced basis): 62 s on 4 vCPUs (AMD EPYC)."]}}